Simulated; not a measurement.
{"formula": "CsNaHfF6", "space_group": "P-31c", "property": "elastic stiffness", "method": {"name": "r²SCAN, from the stresses under strains of about 1% with the atoms relaxed, at 0 K", "program": "dft", "known_error": "In our tests of r²SCAN on semiconductors and insulators without moments, the bulk modulus was typically 6% from the measured one (167 crystals), and the shear modulus 4%, mostly too high (57)."}, "notes": ["The constants are the independent ones, in Voigt's notation, with x along a and y in the plane of a and b.", "The first three moduli are a polycrystal's, as Hill's means of Reuss's and Voigt's bounds, and they give the sound speeds and the Debye temperature. The hydrostatic bulk modulus is a single crystal's, in the limit of zero pressure. The minimum conductivity is Cahill's estimate of what vibrations alone would carry in the same solid fully disordered, at high temperature, and isn't the crystal's.", "An elastically stable crystal can still have unstable vibrations.", "The values leave out spin–orbit coupling.", "The remaining notes are on the crystal's structure and ground state.", "The gap of a halide in r²SCAN is typically 25 to 35% too narrow, by our tests."], "values": {"bulk_modulus_GPa": 20.8, "shear_modulus_GPa": 8.0, "young_modulus_GPa": 21.4, "poisson_ratio": 0.33, "elastically_stable": true, "elastic_constants_GPa": {"C11": 36.2, "C12": 20.9, "C13": 13.8, "C33": 24.8, "C44": 10.5, "C15": 4.1}, "density_g_per_cm3": 3.99, "hydrostatic_bulk_modulus_GPa": 20.0, "bulk_modulus_bounds_GPa": [20.0, 21.6], "shear_modulus_bounds_GPa": [7.1, 9.0], "universal_anisotropy_index": 1.4, "bulk_over_shear_modulus": 2.59, "young_moduli_along_x_y_z_GPa": [18.8, 18.8, 18.1], "linear_compressibilities_along_x_y_z_per_TPa": [10.6, 10.6, 28.5], "longitudinal_sound_speed_km_per_s": 2.81, "transverse_sound_speed_km_per_s": 1.42, "mean_sound_speed_km_per_s": 1.59, "debye_temperature_K": 173, "minimum_lattice_thermal_conductivity_W_per_m_K": 0.42}, "structure": {"cell": {"a": 5.867, "c": 12.526}, "sites": [["Cs", "2b", 0, 0, 0], ["Na", "2c", "1/3", "2/3", 0.25], ["Hf", "2d", "2/3", "1/3", 0.25], ["F", "12i", 0.0364, 0.4049, 0.6588]], "relaxed_in": "r²SCAN", "starting_structure": "a calculated one from the Alexandria database"}, "ground_state": {"method": "r²SCAN", "program": "dft", "energy_above_hull_meV_per_atom": 29, "magnetic_order": "none"}, "run_times": {"this_property": ["r²SCAN relaxation in a fixed cell for the elastic constants, 5 runs (18 atoms, 75 k-points): from 4 s (1 step) to 32 s (5 steps) on 16 vCPUs, summing to 68 s."]}}